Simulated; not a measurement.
{"formula": "CaAlF5", "space_group": "C2/c", "property": "point defect", "of": {"defect": "La on Ca's site"}, "method": {"name": "HSE06 supercell at one k-point, with the atoms held where r²SCAN left them after a search in PBEsol, and corrected for its size", "program": "VASP 6.6.1, with our DFT code for the band gap and the permittivities, and pydefect 0.10.1 for the correction", "known_error": "Twenty donors' levels were 0.13 eV from measured ones on average, but the eight deeper than 0.1 eV were 0.3 off and the worst 1.2."}, "notes": ["Charges from +1 to −3 were calculated, in a supercell of 70 atoms whose images lie 9.7 Å apart. There, at one mean-value k-point, away from Γ, VASP relaxed 23 defect structures with PBEsol, and then, with r²SCAN, the best at each charge that the defect held. A relaxation stops, often at its first step in the second functional, once it is predicted to gain under 4 meV more in the first or 8 meV in the second, and that gain is counted. One that runs out of steps may have up to 50 meV left. The size correction (after Kumagai and Oba) uses a static permittivity of 4.4 to 6.6 by axis.", "VASP then ran HSE06 on five of the defect's structures and on the perfect cell, with the atoms held. Those are the states that were stable in r²SCAN or might become so, with any other spin that lay lowest in PBEsol but that neither of the two could hold, and the hybrid hasn't tested any other charge. The valence-band top is the perfect cell's highest level, moved by r²SCAN's step from its k-point to the true top, and the gap of 9.6 eV is HSE06's by our DFT code.", "This La has its usual valence at a charge of +1, so at −1 and −2 the last electrons may be trapped on the host's atoms beside it. Only the nearest neighbours are listed, so longer bonds may be left out.", "The remaining notes are on the crystal's structure and ground state.", "The gap of a halide in r²SCAN is typically 25 to 35% too narrow, by our tests."], "caution": "Some of these results are doubtful; see the notes after them.", "values": {"host_band_gap_eV": 9.63, "stable_charges": null, "transition_levels": [{"charges": "+1/-1", "above_valence_band_eV": 8.6, "below_conduction_band_eV": 1.03}, {"charges": "-1/-2", "above_valence_band_eV": null, "below_conduction_band_eV": null}]}, "structure": {"cell": {"a": 8.722, "b": 6.311, "c": 7.324, "beta": 114.95}, "sites": [["Ca", "4e", 0, 0.4553, 0.25], ["Al", "4a", 0, 0, 0], ["F", "4e", 0, 0.0598, 0.25], ["F", "8f", 0.0123, 0.2836, 0.9725], ["F", "8f", 0.2219, 0.0188, 0.6139]], "relaxed_in": "r²SCAN", "starting_structure": "a measured one from the Crystallography Open Database"}, "ground_state": {"method": "r²SCAN", "program": "our DFT code", "energy_above_hull_meV_per_atom": 5, "magnetic_order": "none"}, "notes_on_the_results": {"notes": ["The study in r²SCAN has these doubts. At a charge of −2 the electron settles on La, whose empty 4f levels r²SCAN puts too low, so that charge's energy and levels aren't settled. Whether a charge more negative than −1 is stable isn't known, since that turns on an energy that this method can't give. The hybrid ran only on its structures, so a level beside a charge of −2 isn't settled here either.", "As the Fermi level rises through the gap, the defect's charge seems to go from +1 to −1, then −2. (+1/−1) lies 8.60 eV above the valence-band top and 1.03 eV below the conduction-band bottom. It takes more than one electron at once (negative U), and there the charge 0 lies 0.36 eV higher. (−1/−2) isn't settled, and came out 9.51 eV above the valence-band top and 0.12 eV below the conduction-band bottom.", "Counting from the valence-band top, the study from r²SCAN's energies, in the same gap, has (+1/−1) at 8.53 eV; (−1/−2) at 9.43 eV. Not all of that study's levels are settled.", "At a charge of +1, it has 7 F at 2.27 to 2.47 Å, where Ca had 7 F at 2.21 to 2.50 Å. At a charge of −1, it has 6 F at 2.21 to 2.61 Å, where Ca had 7 F at 2.21 to 2.50 Å (of which 1 F is now 2.76 Å away), and lies 0.4 Å off the site, and one F atom has moved 1.8 Å off its site. At a charge of −2, with one unpaired electron and 55% of the atoms' spin on one La, it has 6 F at 2.22 to 2.60 Å, where Ca had 7 F at 2.21 to 2.50 Å (of which 1 F is now 2.74 Å away), and lies 0.3 Å off the site, and one F atom has moved 2.3 Å off its site.", "At a charge of −1 and −3 at least one starting structure didn't settle, or rearranged the whole cell, and is left out. Where La has a partly filled d or f shell, its levels are less sure, since its structures and spins come from semilocal functionals, and a hybrid too can misplace such a shell. That near the conduction-band bottom, and at so high a charge, (−1/−2) may not lie in the gap at all, given the error of the correction for the cell's size.", "HSE06 often makes so wide a gap too narrow, by a few tenths of an eV or, in the widest, by over 2 eV, so levels may lie further from one edge or both than is given, and one just inside the true gap may be missed."]}, "run_times": {"this_property": ["Our DFT code, r²SCAN single point (14 atoms, 60 k-points): 7 s on 4 vCPUs (AMD EPYC).", "Our DFT code, HSE06 single point with band energies (14 atoms, 32 k-points, bands at 2 k-points): 44 s on 16 vCPUs (AMD EPYC).", "Our DFT code, r²SCAN single point with band energies (14 atoms, 100 k-points, bands at 4 k-points): 11 s on 4 vCPUs (AMD EPYC).", "Our DFT code, r²SCAN DFPT Γ-point phonons, permittivity and Born charges with their ground state (14 atoms, 60 k-points, further k-points of its own for the field's response): 19 s on 16 vCPUs (AMD EPYC).", "pydefect, finite-size charge corrections, 28 runs: 2 to 4 s each on 4 vCPUs, summing to 66 s.", "Its runs, timed or not, include those on the perfect crystal, and the semilocal search for the defect's structures."]}}